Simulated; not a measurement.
{"formula": "NiIr2", "space_group": "I4/mmm", "property": "optical response and colour of a metal", "method": {"name": "r²SCAN", "program": "dft", "known_error": "In our tests on 21 metals, its reflectance near 633 nm missed the measured one by 4 percentage points in the median, but by 19 to 28 in copper, TiN and AuAl₂, and in an earlier test by 38 in VN."}, "notes": ["The spectrum is that of independent particles, without local fields or spin–orbit coupling. The free electrons' damping isn't calculated, but taken as 0.1 eV. The transitions between bands are smeared by 0.1 eV, and their lifetimes, which would smooth peaks and dips, are left out.", "A reflectance is a flat surface's at normal incidence, and the colour is that of its mirror reflection in daylight. They and ε are means over polarisations. The film is free-standing and has that mean ε, and the sunlight is AM1.5G. The sphere is far smaller than the wavelength, and a value for a range is a mean over photon energy.", "The lowest plasmon is taken as the first energy at which ε₁ rises through zero with an ε₂ under 2, or under 5 if that zero is sharp."], "structure": {"cell": {"a": 2.691, "c": 10.809}, "sites": [["Ni", "2a", 0, 0, 0], ["Ir", "4e", 0, 0, 0.3369]], "relaxed_in": "r²SCAN", "starting_structure": "a calculated one from the Alexandria database"}, "values": {"unscreened_plasma_energy_of_free_electrons_eV": 7.59, "least_unscreened_plasma_energy_over_polarisations_eV": 7.34, "polarisation_of_plasmon_and_onset": "none, as they are those of the mean ε", "lowest_plasmon_eV": null, "interband_onset_eV": null, "reflectance_percent": {"450 nm": 72, "550 nm": 72, "633 nm": 76, "650 nm": 77}, "permittivity_at_633_nm": {"ε1": -25, "ε2": 31}, "interband_ε2": {"0.5 eV": 163, "0.75 eV": 112, "1 eV": 81, "1.25 eV": 58, "1.5 eV": 42, "2 eV": 29, "3 eV": 17, "5 eV": 5.8}, "plasmonic_quality_−ε1/ε2_at_633_nm": 0.81, "colour_CIELAB": {"L*": 88, "a*": 3, "b*": 1, "C*": 3}, "sunlight_absorbed_by_an_opaque_piece_percent": 22, "daylight_through_a_10_nm_film_percent": 13, "width_of_hyperbolic_range_eV": 0.0, "absorption_of_a_small_sphere_in_water_um2_per_um3": {"400 to 700 nm": 8.7, "700 to 1350 nm": 1.9}, "mean_interband_ε2_from_800_to_2500_nm": 86}, "ground_state": {"method": "r²SCAN", "program": "dft", "energy_above_hull_meV_per_atom": 55, "magnetic_order": "none"}, "notes_on_the_results": {"notes": ["The free electrons' plasma energy is 7.59 eV (7.7 across c and 7.3 along c). The mean ε₁ first rises through zero at 7.68 eV, but with an ε₂ of 3.4 that is too damped to count as a plasmon. With such a loss a zero counts only if its width is under a fifth of its energy, and this one's width is 2.78 eV. The mean ε has no plasmon up to 24 eV.", "The mean ε₂ of the transitions between bands is already over 1 at 0.3 eV, the lowest energy that is looked at, so no onset is given.", "The absorption of a small sphere of it in water has no strong, clear peak between 0.5 and 5 eV, but rises to 72 μm² per μm³ by 5 eV. The sphere's plasmon needs ε₁ near −3.5 and a small ε₂.", "The remaining notes are on the crystal's structure and ground state.", "Another structure of this formula, one from Alexandria in space group Immm, lies 47 meV per atom below the crystal."]}, "run_times": {"this_property": ["r²SCAN single point with independent-particle optics (3 atoms, 1,600 k-points, 58 bands, k·p interpolation between the k-points): 46 s on 4 vCPUs (AMD EPYC)."]}}